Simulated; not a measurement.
{"formula": "MgBeSn2As4", "space_group": "I-4", "property": "point defect", "of": {"defect": "O on As's site"}, "method": {"name": "r²SCAN+rVV10 supercell at one k-point, searched from several starting structures in PBEsol, corrected for its size, and set against HSE06's band edges", "program": "VASP 6.6.1, with our DFT code for the band edges and the permittivity, and pydefect 0.10.1 for the correction"}, "notes": ["Charges from +1 to −1 were calculated, in a supercell of 48 atoms whose images lie 10.9 Å apart. There, at one mean-value k-point, away from Γ, VASP relaxed eleven defect structures with PBEsol, and then, with r²SCAN+rVV10, the best at each charge that the defect held. A relaxation stops, often at its first step in the second functional, once it is predicted to gain under 4 meV more in the first or 8 meV in the second, and that gain is counted. One that runs out of steps may have up to 50 meV left. The size correction (after Kumagai and Oba) uses a static permittivity of 13.0 to 13.3 by axis.", "O₂ is taken as no richer than at 1000 K and 1 bar, and all else is at 0 K.", "Only the nearest neighbours are listed, so longer bonds may be left out.", "The remaining notes are on the crystal's structure and ground state.", "With spin–orbit coupling a gap in r²SCAN+rVV10 is usually too narrow, so it needn't be nearer the real one than the gap without."], "caution": "Some of these results are doubtful; see the notes after them.", "structure": {"cell": {"a": 5.787, "c": 11.729}, "sites": [["Mg", "2a", 0, 0, 0], ["Be", "2c", 0, 0.5, 0.25], ["Sn", "2b", 0, 0, 0.5], ["Sn", "2d", 0, 0.5, 0.75], ["As", "8g", 0.2217, 0.273, 0.1341]], "relaxed_in": "r²SCAN+rVV10", "starting_structure": "a calculated one from the Open Quantum Materials Database"}, "values": {"host_band_gap_eV": 1.27, "stable_charges": [1, 0, -1], "transition_levels": [{"charges": "+1/0", "above_valence_band_eV": 0.21, "below_conduction_band_eV": 1.06}, {"charges": "0/-1", "above_valence_band_eV": 0.46, "below_conduction_band_eV": 0.81}], "formation_energy_with_fermi_level_at_valence_band_top_eV": {"+1": 2.93, "0": 3.14, "-1": 3.6}, "formation_energy_with_fermi_level_in_mid_gap_eV": 2.96, "growth_for_these_energies": {"favours_the_defect": "most", "chemical_potentials_from_elements_at_0_K_eV": {"O": -5.23, "As": -0.03}, "in_equilibrium_with": ["the phases into which the crystal would decompose, in its place", "solid BeSnAs₂ from the Materials Project", "solid SnAs from the Materials Project", "solid BeO from the Materials Project"]}, "unpaired_electrons": {"+1": 0, "0": 1, "-1": 0}, "capture_of_a_carrier": {"charge_before": 0, "captures": "electron", "zero_phonon_line_eV": 0.81, "relaxation_energy_eV": 0.44, "mean_phonon_energy_meV": 24, "huang_rhys_factor": 18.3, "classical_barrier_to_nonradiative_capture_eV": 0.07, "emission_peak_if_radiative_eV": null, "emission_width_at_300_K_eV": null}}, "ground_state": {"method": "r²SCAN+rVV10", "program": "our DFT code", "energy_above_hull_meV_per_atom": 23, "magnetic_order": "none"}, "notes_on_the_results": {"notes": ["Aligned by the mean electrostatic potential, HSE06's valence-band top lies 0.18 eV below r²SCAN+rVV10's, and its conduction-band bottom 0.17 eV above r²SCAN+rVV10's, whose gap is 0.91 eV with the supercell's settings. These values leave out spin–orbit coupling, which narrows the ground state's gap by 0.10 eV. Unless it is said below, a deep level stays put while those edges move, so its depth changes by that edge's shift.", "At a charge of +1, it has 1 Be at 1.59 Å, 1 Mg at 2.01 Å and 1 Sn at 2.14 Å, where As had 1 Be at 2.28 Å, 1 Mg at 2.57 Å and 2 Sn at 2.61 to 2.63 Å (of which 1 Sn is now 3.68 Å away), and lies 0.5 Å off the site. At a charge of 0, with one unpaired electron and 43% of the atoms' spin on one Sn, it has 1 Be at 1.59 Å, 1 Mg at 2.01 Å and 1 Sn at 2.14 Å, where As had 1 Be at 2.28 Å, 1 Mg at 2.57 Å and 2 Sn at 2.61 to 2.63 Å (of which 1 Sn is now 3.34 Å away), and lies 0.6 Å off the site. At a charge of −1, it has 1 Be at 1.58 Å, 1 Mg at 2.01 Å and 1 Sn at 2.12 Å, where As had 1 Be at 2.28 Å, 1 Mg at 2.57 Å and 2 Sn at 2.61 to 2.63 Å (of which 1 Sn is now 3.24 Å away), and lies 0.8 Å off the site, and one Mg atom has moved 0.7 Å towards the defect's site.", "These energies put the crystal 23 meV per atom above its competing phases of other formulas, which is within the functional's error, so it is taken as level with them, which narrows the chemical potentials' range or fixes them.", "At a charge of 0 the defect can capture an electron from the conduction-band bottom, which frees 0.81 eV. The atoms then move, by 4.3 amu^½ Å in mass-weighted distance, and give 0.44 eV to phonons, so the emission peaks at 0.36 eV. Of that relaxation, 0.03 eV is the correction for the cell's size, mostly for the ions' polarisation beyond it. The motion and its forces are only those within the cell. By the forces that set off that motion, the phonons' mean energy is 24 meV, and so the Huang–Rhys factor is 18. That makes the band 0.24 eV wide at half its height in the cold, and 0.37 eV at 300 K. The two states' parabolas cross 0.07 eV up, which is the classical barrier to capture without light. Any error in HSE06's gap passes into these energies. Stiff modes rule the phonons' mean energy, so the Huang–Rhys factor is a lower bound. By these energies so much of what the capture frees goes to phonons that it would hardly give light, so its peak and width are only for information. In our tests in GaN, this method's emission peaks were 0.15 to 0.9 eV too low.", "The remaining notes are on the crystal's structure and ground state.", "At its size, the gap in r²SCAN+rVV10 is typically 20 to 40% too narrow, by our tests, and can be under half the real one."], "on_the_method": {"known_error": "Twenty donors' levels were 0.15 eV from measured ones on average, but the seven deeper than 0.1 eV were 0.4 off and the worst 1.4; formation energies were 0.5 eV off for Schottky and Frenkel pairs, nearly all in halides, and a like calculation of neutral oxygen vacancies was 0.8 eV off."}}, "run_times": {"this_property": ["Our DFT code, r²SCAN single point, 2 runs (8 atoms): 7 s (200 k-points) and 8 s (4×4×4 k-mesh) on 4 vCPUs.", "Our DFT code, r²SCAN single point with band energies, 2 runs (8 atoms, 128 k-points): 10 s (bands at 8 k-points) and 16 s (bands at 97 k-points) on 4 vCPUs.", "Our DFT code, HSE06 single point with band energies (8 atoms, 75 k-points, bands at 2 k-points): 49 s on 16 vCPUs (AMD EPYC).", "Our DFT code, r²SCAN single point with band energies (8 atoms, 5×5×5 k-mesh, bands at 4 k-points): 8 s on 4 vCPUs (Intel Xeon 6975P-C).", "Our DFT code, r²SCAN DFPT Γ-point phonons, permittivity and Born charges with their ground state (8 atoms, 128 k-points, 9×9×9 k-mesh for the density and further k-points of its own for the field's response): 9.2 min on 4 vCPUs (Intel Xeon Platinum 8259CL).", "pydefect, finite-size charge corrections, 12 runs: 2 to 3 s each on 4 vCPUs (AMD EPYC), summing to 26 s.", "Its runs, timed or not, include those on the perfect crystal, and any on an element, but not those behind its hull of competing phases."]}}